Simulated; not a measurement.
{"property": "XPS core-level shifts at a defect", "host": "β-Si₃N₄", "formula": "Si3N4", "space_group": "P6_3/m", "defect": "Ti on a site of Si next to a vacancy of N", "symbol": "Ti_Si–v_N(+3)", "charge": 3, "series": ["Core-level shifts of Ti in β-Si₃N₄", "Core-level shifts of the host's atoms around a guest on a site of Si next to a vacancy of N in β-Si₃N₄"], "method": "Every value is calculated by DFT, and not measured, in the plane-wave PAW program VASP 6.6.1. The cell has 168 sites, on a lattice from r²SCAN in our DFT code, with one mean-value k-point, a cutoff of 410 eV and the PAW files N, Si_GW and Ti_sv. The start is the lowest state of this charge in an earlier search of many sites, shapes and spins, in r²SCAN and HSE06. Its relaxation is in the meta-GGA r²SCAN, as a closed shell. That state's bonds, charges and core levels are used to choose at most three atoms, within 5.5 Å of the defect. On that structure, r²SCAN, the screened hybrid HSE06 and the GGA PBEsol give each one's binding energy as the difference of two total energies (ΔSCF), without and with a whole core hole. Its electron leaves the cell, the valence electrons relax, and the atoms and the other core electrons are held. The hole has no spin, and there is no spin–orbit coupling. Such an energy holds a constant of the PAW file, so only its shift is given, from a reference in the same supercell. Our own code aligns each cell with the perfect one by its far atoms' core levels, and takes out the potential of a charged defect's images, as Kumagai and Oba's point charges (Phys. Rev. B 89, 195205) in the crystal's calculated static permittivity. Bader charges are from critic2, with the smooth valence density summed in the whole density's basins, so they can differ from all-electron ones. The warm-ups start from neutral atoms' density, which in a charged cell draws a harmless warning from VASP's mixer (BRMIX).", "definitions": "A positive shift is to a higher binding energy. It's that between two peaks of one sample, with one Fermi level, in the limit of few defects. A defect that moves the Fermi level also moves all the peaks together, which isn't counted. A charged defect's own potential is counted, with no screening by free carriers or by a nearby defect of the other sign. The initial-state part is from the Kohn–Sham core level in the ground state, and the screening part is the rest, which is negative where the electrons screen the hole better than at the reference. The final state is the one that an SCF with a closed shell reached, and there are no satellites, widths or intensities. Few atoms lie beside a dilute defect, so a shift doesn't show that its peak could be seen. A small v is a vacancy.", "lab_check": "This method missed its lab check, whose mark was a mean miss of 25%. On 36 shifts of a host's atom with one or two known bonds changed, r²SCAN's mean miss was 0.63 eV, or 56% of the measured shifts' mean size (59% in HSE06 and 52% in PBEsol). Of the 34 that were measured at 0.3 eV or more, it gave 33 the right sign and 1 almost no shift, but it gave the smaller shift of Si–H in silicon the wrong sign. All are lines of O, C, Si, Ge or As, so no metal's line was checked, and none was measured at a lone defect in a bulk crystal. They are of the same bond at a surface, at an interface or in a film, where its strain, screening and charge differ. Our shift was too large in 13 of the 14 where our defect was charged (mostly O–H), and too small in 15 of the 22 where it was neutral. On 6 shifts between two forms of a guest, mostly in heavily doped or implanted samples, r²SCAN's mean miss was 2.55 eV (89%), with every sign right. Most of that miss is from two shifts in SiO₂ between forms of opposite charge, which it made about 2.5 times too large.", "known_error": "In our tests in r²SCAN, a cell about twice as large moved 35 shifts at 16 charged defects by a mean 0.02 eV (1.5% of their mean size) and at most 0.08, and 12 shifts at 6 neutral ones by a mean 0.04 eV (6%) and at most 0.15, at a deep defect in silicon. A cutoff of 600 eV with harder PAW files for the light elements moved 20 shifts by a mean 0.01 eV (0.7%). Like atoms' core levels in the perfect cells differ by up to 0.04 eV, and mostly by under 0.01, so a shift of under 0.1 eV means little. Searching 61 defects again, with three times the random moves, found a lower state at 7 of their 183 stable charges (4%).", "notes": ["In our tests on a few gas molecules, the frozen core of this PAW file for Si made Si 2p shifts about 10% larger than all-electron ΔSCF's in PySCF with bonds to F or Cl, and about 20% with bonds to O."], "lines": [{"line": "Ti 2p", "atom": "Ti1", "which": "the defect's own Ti", "neighbours_in_r²SCAN": "4 N at 1.85 to 2.27 Å", "Bader_charge_in_r²SCAN_e": 2.01, "against": "the line of Ti_Si(0) in the same crystal", "note": "With the hole the lowest empty level lies only 0.09 eV in r²SCAN and 0.07 eV in PBEsol above the highest filled one, at this k-point, and the far atoms feel only part of the charge that they do of a hole in the perfect crystal (65% in r²SCAN and 62% in PBEsol). So some charge may have fallen towards that hole, or another final state may lie close by, and this shift is less sure.", "shift_eV": {"r²SCAN": 1.84, "HSE06": 1.98, "PBEsol": 1.75}, "agreement_between_methods": "The three methods agree on the sign. They span 0.23 eV, or 12% of their mean size.", "parts_in_r²SCAN_eV": {"initial_state": 2.2, "screening": -0.36}, "alignment_and_images_included_in_r²SCAN_eV": 1.2, "reference_sites_in_r²SCAN": [{"neighbours": "4 N at 1.88 Å", "Bader_charge_e": 2.04}]}, {"line": "N 1s", "atom": "N3", "which": "the N whose bonds the defect changes most, or one of several such, which is on or near a site of its own, 1.9 Å from the nearest part of the defect", "neighbours_in_r²SCAN": "2 Si at 1.73 Å and 1 Ti at 1.86 Å", "Bader_charge_in_r²SCAN_e": -1.98, "against": "the line of N on the same kind of site in the perfect crystal", "shift_eV": {"r²SCAN": 0.99, "HSE06": 1.05, "PBEsol": 0.99}, "shift_from_the_mean_line_of_all_its_sites_eV": {"r²SCAN": 1.09, "HSE06": 1.15, "PBEsol": 1.08}, "agreement_between_methods": "The three methods agree on the sign. They span 0.06 eV, or 6% of their mean size.", "parts_in_r²SCAN_eV": {"initial_state": 1.48, "screening": -0.49}, "alignment_and_images_included_in_r²SCAN_eV": 1.21, "reference_sites_in_r²SCAN": [{"is_this_atom's": true, "share": 0.75, "neighbours": "3 Si at 1.73 to 1.74 Å", "Bader_charge_e": -2.31, "shift_from_the_mean_eV": 0.1}, {"share": 0.25, "neighbours": "3 Si at 1.73 Å", "Bader_charge_e": -2.31, "shift_from_the_mean_eV": -0.3}]}, {"line": "Si 2p", "atom": "Si7", "which": "the Si whose bonds the defect changes most, or one of several such, which is on or near a site of its own, 2.4 Å from the nearest part of the defect", "neighbours_in_r²SCAN": "3 N at 1.66 Å", "Bader_charge_in_r²SCAN_e": 2.96, "against": "the line of Si in the perfect crystal", "shift_eV": {"r²SCAN": 2.06, "HSE06": 2.2, "PBEsol": 2.0}, "agreement_between_methods": "The three methods agree on the sign. They span 0.20 eV, or 10% of their mean size.", "parts_in_r²SCAN_eV": {"initial_state": 2.16, "screening": -0.1}, "alignment_and_images_included_in_r²SCAN_eV": 1.15, "reference_sites_in_r²SCAN": [{"neighbours": "4 N at 1.73 to 1.74 Å", "Bader_charge_e": 3.08}]}], "structure_in_r²SCAN": {"shape": "One Ti lies between the sites, with 4 N at 1.85 to 2.27 Å. A 4-fold site of Si is empty, 1.30 Å from the Ti. A 3-fold site of N is empty, 3.03 Å from the Ti. The two empty sites are 1.73 Å apart. The empty site of N is of kind 2 of 2, which has 3 Si at 1.73 Å in the perfect crystal.", "largest_force_eV_per_Å": 0.02, "triplet_above_the_closed_shell_at_this_structure_and_k_point_eV": 2.42, "nearest_and_most_shifted_atoms": {"columns": "atom, x, y and z (Å from the defect's middle), Bader charge (e), and initial-state shift (eV; N 1s, Si 2p and Ti 2p) from its own site in the perfect crystal, or for one of the defect's own atoms from its reference", "rows": ["Ti1 -0.139 -1.438 0.000 +2.01 +2.20", "N2 1.637 -0.906 -0.001 -2.00 +1.51", "N3 -0.903 -0.738 -1.539 -1.98 +1.48", "N4 -0.904 -0.737 1.538 -1.98 +1.48", "N5 -2.100 -2.578 0.000 -2.27 +2.28", "Si6 -1.749 2.975 -0.001 +2.96 +2.16", "Si7 2.356 2.532 0.002 +2.96 +2.16", "Si8 -2.361 -1.676 -1.530 +3.08 +1.41", "Si9 -2.362 -1.677 1.531 +3.08 +1.42", "N10 0.171 1.576 2.762 -2.30 +1.56", "N11 0.172 1.575 -2.763 -2.30 +1.56", "N12 1.608 4.011 0.001 -2.29 +2.19", "N13 -2.664 1.598 -0.001 -2.28 +2.20", "Si14 -0.021 -0.148 2.898 +3.09 +1.23", "Si15 -0.020 -0.149 -2.900 +3.09 +1.24", "N16 -1.297 3.614 1.463 -2.30 +1.96", "N17 -1.296 3.614 -1.466 -2.30 +1.96", "N18 2.680 1.830 -1.468 -2.30 +1.95"]}, "references": {"Ti_Si(0)": "One Ti lies on a 4-fold site of Si, with 4 N at 1.88 Å."}, "primitive_cell_Å": ["0.0000 0.0000 -2.9061", "3.8027 -6.5865 0.0000", "-7.6055 0.0000 0.0000"], "supercell_matrix": [[0, 2, 1], [0, 1, -1], [-4, -1, 0]], "nearest_image_Å": 13.2}, "run_times": ["r²SCAN relaxation in VASP, with core levels and a triplet's single point, 2 runs (167 to 168 atoms): 665 to 1,002 s each on 16 vCPUs (AMD EPYC).", "r²SCAN relaxation of the perfect cell in VASP, with core levels and Bader charges (168 atoms): 447 s on 16 vCPUs (AMD EPYC).", "r²SCAN single point in VASP, and its Bader charges in critic2, 3 runs (167 to 168 atoms): 176 to 277 s each on 16 vCPUs (AMD EPYC, Intel Xeon).", "r²SCAN single points without a core hole and with each, in VASP, from a semilocal warm-up, 4 runs (167 to 168 atoms): 382 to 2,022 s each on 16 vCPUs (AMD EPYC).", "HSE06 single point without a core hole, in VASP, from a semilocal warm-up, 3 runs (167 to 168 atoms): 684 to 1,050 s each on 16 vCPUs (AMD EPYC, Intel Xeon).", "HSE06 single point with a core hole, in VASP, from a semilocal warm-up, 7 runs (167 to 168 atoms): 758 to 6,222 s each on 16 vCPUs (AMD EPYC, Intel Xeon).", "PBEsol single points without a core hole and with each, in VASP, from a semilocal warm-up, 4 runs (167 to 168 atoms): 148 to 756 s each on 16 vCPUs (Intel Xeon).", "PBEsol single point without a core hole, in VASP, from a semilocal warm-up (168 atoms): 168 s on 16 vCPUs (AMD EPYC)."]}